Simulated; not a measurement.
{"formula": "Bi2Se3", "space_group": "R-3m", "property": "a dopant's or impurity's charge states, levels and formation energy", "of": {"defect": "As on Bi's site"}, "series": ["Guests on Bi's site in Bi2Se3 (R-3m)", "As on Bi's site in different crystals"], "results": {"r²SCAN+rVV10": {"method": {"name": "r²SCAN+rVV10 supercell at one k-point, searched from several starting structures in PBEsol, corrected for its size, and set against HSE06's band edges, with the energies of the states that are stable or nearly so from a larger supercell of 95 atoms at four k-points", "program": "VASP 6.6.1 for the supercells and the alignment of the band edges, and our DFT code for the host's permittivities, gap in HSE06 and competing phases, with our own scripts for the search, the relaxations and the size correction", "known_error": "As it's run here, against 16 measured levels of s and p elements on a site (12 in Si or Ge), this method was 0.09 eV off on average, or 7% of the gap (34% at worst), where guessing mid-gap is 31% off. That passed our mark. It gave no value for 2 more. For impurities of all sorts it missed our pass mark in Ge, since it lacked over a fifth of the levels and it often mistook the change from one guest to another: 29 levels were 24% of the gap off on average, and mostly too high. The tests of the method as it's run here weren't blind: the calculation, and our rules for which values count, were refined after results on those cases had been seen, though nothing was fitted to them. Formation energies were checked only for 8 interstitial 3d metals in Si, and were 0.43 eV (16%) from measured ones on average, and mostly too low.", "formation_energies": "They are VASP's, all shifted by under 0.01 eV, which is our DFT code's difference from it on single points at a charge of 0, each with its own elements. That is because VASP's PAW files here are lighter."}, "values": {"host_band_gap_in_HSE06_eV": 0.81, "stable_charges": [0], "transition_levels": [], "formation_energy_with_fermi_level_at_valence_band_top_eV": {"+2": 0.8, "0": 0.16}, "formation_energy_with_fermi_level_in_mid_gap_eV": 0.16, "growth_for_these_energies": {"favours_the_defect": "most", "chemical_potentials_from_elements_at_0_K_eV": {"As": 0.0, "Bi": -0.75}, "in_equilibrium_with": ["solid As₂Se₃ from the Materials Project"]}}, "bader_charges": {"method": "Bader's partition of r²SCAN+rVV10's density in our DFT code, on VASP's structures and spins, in units of e. They are usually much smaller than formal charges.", "by_the_cell's_charge": {"0": {"guest": 0.61, "atom_that_it_replaces": 1.11, "nearest_neighbours": [{"element": "Se", "count": 3, "mean_charge": -0.53, "in_the_perfect_crystal": -0.66}]}}}, "second_code": {"method": "Our DFT code repeated the stable states in r²SCAN+rVV10 as single points on VASP's structures and spins, with its own PAW files and its own energies of the elements. It then searched each for a lower electronic state, with the spin free and the atoms held. The structures, the band edges, any change in a larger supercell and any hydrogen-like estimate are taken from the first calculation, so those aren't checked.", "formation_energy_from_the_elements_in_mid_gap": {"VASP_eV": 0.92, "dft_eV": 0.91, "difference_as_percent": -0.1}, "search_by_charge": {"0": "It found no state more than 0.05 eV lower."}}}, "HSE06": {"method": {"name": "HSE06 supercell at one k-point, with the atoms relaxed from where r²SCAN+rVV10 left them after a search in PBEsol, and corrected for its size, with r²SCAN+rVV10's changes of energy in a larger supercell of 95 atoms at four k-points", "program": "Our DFT code, after the semilocal runs in VASP 6.6.1, with our own scripts for the search, the relaxations and the size correction", "known_error": "As it's run here, against 18 measured levels of s and p elements on a site (13 in Si or Ge), this method was 0.08 eV off on average, or 9% of the gap (36% at worst), and mostly too high, where guessing mid-gap is 32% off. That passed our mark. For impurities of all sorts it missed our pass mark in Ge, since it lacked over a fifth of the levels and it often mistook the change from one guest to another: 30 levels were 24% of the gap off on average, and mostly too high. The tests of the method as it's run here weren't blind: the calculation, and our rules for which values count, were refined after results on those cases had been seen, though nothing was fitted to them."}, "values": {"host_band_gap_eV": 0.84, "stable_charges": [0], "transition_levels": []}}, "DD-RSH-CAM": {"method": {"name": "DD-RSH-CAM supercell at one k-point, with the atoms relaxed from where r²SCAN+rVV10 left them after a search in PBEsol, and corrected for its size, with r²SCAN+rVV10's changes of energy in a larger supercell of 95 atoms at four k-points", "program": "Our DFT code, after the semilocal runs in VASP 6.6.1, with our own scripts for the search, the relaxations and the size correction", "known_error": "As it's run here, against 16 measured levels of s and p elements on a site (13 in Si or Ge), this method was 0.10 eV off on average, or 10% of the gap (42% at worst), and mostly too high, where guessing mid-gap is 31% off. That passed our mark. It gave no value for 2 more. For impurities of all sorts it missed our pass mark in Ge, since it lacked over a fifth of the levels and it often mistook the change from one guest to another: 30 levels were 23% of the gap off on average, and mostly too high. The tests of the method as it's run here weren't blind: the calculation, and our rules for which values count, were refined after results on those cases had been seen, though nothing was fitted to them."}, "values": {"host_band_gap_eV": 0.75, "stable_charges": [0], "transition_levels": []}}}, "agreement": "The functionals r²SCAN+rVV10, HSE06 and DD-RSH-CAM agree that this defect stays neutral, with no donor or acceptor level. These results aren't independent: the hybrids start from r²SCAN+rVV10's structures and spins, or from each other's, and try no other charge, and r²SCAN+rVV10 takes HSE06's band edges.", "formation_energy_from_the_elements_in_mid_gap": {"about": "The guest comes from its element at 0 K, and any atom that it replaces returns to its own, so no compound limits their chemical potentials. The Fermi level is in the middle of HSE06's gap, and each method has its own lowest charge there. The elements have r²SCAN's structures and magnetic orders in each method, but for weak moments and moves worth under 0.05 eV, and any change that r²SCAN found in a larger supercell is added in each. Unless it's noted otherwise, the r²SCAN and rev-vdW-DF2 values are VASP's, shifted by our DFT code's difference from it on single points in r²SCAN. The HSE06 value comes from the same code and supercells as its levels, with no dispersion forces. The rev-vdW-DF2 value comes from single points in VASP on r²SCAN's structures and spins, at each charge within 0.5 eV of the lowest in r²SCAN. HSE06's and rev-vdW-DF2's formation energies haven't been checked against measurements.", "r²SCAN+rVV10": {"program": "VASP, shifted towards our DFT code", "charge": 0, "energy_eV": 0.91}, "HSE06": {"program": "our DFT code", "charge": 0, "energy_eV": 0.78, "by_charge_with_fermi_level_at_valence_band_top_eV": {"0": 0.78}}, "rev-vdW-DF2": {"program": "VASP, shifted towards our DFT code", "charge": 0, "energy_eV": 0.64}, "agreement": {"on_the_sign": "they agree", "spread_eV": 0.27, "spread_as_percent_of_the_mean_size": 35}}, "explaining_quantities": {"about": "These are for the first supercell, and the charges that came out stable, except those whose energy is only an estimate. Each functional relaxes from the last one's structure, and stops once it's predicted to gain under 8 meV more (16 in r²SCAN, after its first step), so distances may be a few hundredths of an Å off its own minimum, or still the last one's. One k-point can split bonds that should be equal, by as much as 6% for a soft centre in a narrow gap, and so a splitting of that size doesn't show a real distortion. A guest's move off its site may be false too. Orbitals are Kohn–Sham ones at the supercell's one k-point, which misses the band edges, and count from that functional's own valence-band top with no correction for the cell's charge, so they aren't transition levels. The nearest atoms needn't all be bonded.", "host_band_edges_on_r²SCAN+rVV10's_structure_with_the_mean_potentials_aligned": {"r²SCAN+rVV10": {"valence_band_top_eV": 0.0, "conduction_band_bottom_eV": 0.59}, "HSE06": {"valence_band_top_eV": -0.17, "conduction_band_bottom_eV": 0.64}}, "host_static_permittivity_in_r²SCAN_principal_values": [14.5, 81.7, 81.7], "r²SCAN+rVV10": {"moments_and_shares": "within VASP's atomic spheres", "nearest_atoms_of_the_replaced_atom_Å": {"Se": [2.84, 2.85, 2.86, 3.07, 3.07, 3.07]}, "by_charge": {"0": {"nearest_atoms_Å": {"Se": [2.51, 2.52, 2.54, 3.12, 3.13, 3.13]}, "guest_off_its_site_Å": 0.09, "largest_move_of_a_host_atom_Å": 0.29, "the_cell's_moment_μB": 0, "highest_filled_orbital": {"eV": -0.33, "percent_on_the_guest": 1}, "lowest_empty_orbital": {"eV": 1.07, "percent_on_the_guest": 3}}}}, "HSE06": {"moments_and_shares": "Hirshfeld's and Voronoi's, in our DFT code", "nearest_atoms_of_the_replaced_atom_Å": {"Se": [2.84, 2.84, 2.85, 3.06, 3.06, 3.07]}, "by_charge": {"0": {"nearest_atoms_Å": {"Se": [2.47, 2.48, 2.49, 3.15, 3.16, 3.17]}, "guest_off_its_site_Å": 0.11, "largest_move_of_a_host_atom_Å": 0.31, "the_cell's_moment_μB": 0, "highest_filled_orbital": {"eV": -0.34, "percent_on_the_guest": 2}, "lowest_empty_orbital": {"eV": 1.34, "percent_on_the_guest": 2}}}}, "DD-RSH-CAM": {"moments_and_shares": "Hirshfeld's and Voronoi's, in our DFT code", "nearest_atoms_of_the_replaced_atom_Å": {"Se": [2.84, 2.84, 2.85, 3.07, 3.07, 3.07]}, "by_charge": {"0": {"nearest_atoms_Å": {"Se": [2.49, 2.49, 2.51, 3.12, 3.14, 3.14]}, "guest_off_its_site_Å": 0.09, "largest_move_of_a_host_atom_Å": 0.31, "the_cell's_moment_μB": 0, "highest_filled_orbital": {"eV": -0.37, "percent_on_the_guest": 1}, "lowest_empty_orbital": {"eV": 1.23, "percent_on_the_guest": 3}}}}}, "structure": {"host": {"relaxed_in": "r²SCAN+rVV10", "relaxed_by": "our DFT code", "cell": {"a": 4.145, "c": 29.28}, "sites": [["Bi", "6c", 0, 0, 0.3994], ["Se", "3a", 0, 0, 0], ["Se", "6c", 0, 0, 0.2143]], "starting_structure": "a measured one from the Crystallography Open Database"}, "defect_in_r²SCAN+rVV10": {"supercell_vectors_Å": [[-10.362, 3.589, 0.0], [-4.145, -4.786, -9.76], [-6.217, -5.982, 9.76]], "the_16_nearest_atoms_from_the_guest_by_charge_Å": {"0": [["Se", -1.83, -1.05, 1.37], ["Se", 1.84, -1.05, 1.37], ["Se", 0.0, 2.14, 1.36], ["Se", 0.01, -2.38, -2.01], ["Se", 2.06, 1.2, -2.03], ["Se", -2.06, 1.21, -2.03], ["Bi", -2.01, -3.56, -0.12], ["Bi", 4.1, 0.04, -0.12], ["Bi", -2.08, 3.53, -0.11], ["Bi", 2.08, 3.54, -0.13], ["Bi", 2.04, -3.57, -0.11], ["Bi", -4.12, 0.04, -0.12], ["Bi", -2.07, -1.2, -3.93], ["Bi", 2.07, -1.18, -3.95], ["Bi", -0.01, 2.4, -3.95], ["Se", 2.07, 1.19, 4.28]]}}}, "notes": {"on all the methods": ["Charges from +2 to −2 were calculated, in a supercell of 50 atoms whose images lie 11.0 Å apart. There, at one mean-value k-point, away from Γ, VASP relaxed 30 defect structures with PBEsol, and then, with r²SCAN+rVV10, the best at each charge that the defect held. A relaxation stops, often at its first step in the second functional, once it is predicted to gain under 4 meV more in the first or 8 meV in the second (16 after its first step), and that gain is counted. One that runs out of steps may have up to 50 meV left. The size correction (after Kumagai and Oba) uses a static permittivity of 15 to 82 by axis. Of the structures in PBEsol, 4 began from random distortions, at a charge of 0. Where PBEsol left other forms near the best there, the lowest few were relaxed in r²SCAN+rVV10 too. That stage found no clearly lower state that is counted.", "An electron that might trap itself beside it wasn't sought.", "Only the nearest neighbours are listed, so longer bonds may be left out.", "Every value leaves out spin–orbit coupling, which in r²SCAN+rVV10 narrows the host's gap by 0.55 eV (91%).", "The host was relaxed with its symmetry kept. On a coarser k-mesh that both codes took, VASP's gap with the supercell's PAW files differs from our DFT code's in HSE06 by +0.001 eV (+0.1%), and in DD-RSH-CAM by +0.022 eV (+3.0%).", "DD-RSH-CAM's share of exact exchange comes from the electronic permittivity in r²SCAN, and wasn't made self-consistent. Fitted to the screening in the random-phase approximation on r²SCAN's bands, its inverse range is 1.19 Å⁻¹.", "Spin–orbit coupling closes the host's gap in r²SCAN, or nearly does, and may invert its bands, so that gap's change may understate how far the edges move.", "The search can still miss a lower structure. In 91 settled defects of a random sample, twelve further random starting structures at each charge that they held lowered the least energy at some Fermi level by over 0.1 eV in 11, in r²SCAN's first supercell. The median of those falls was 0.4 eV (17% of the gap), and the largest 1.9 eV. Counting unstable charges too, 27 of 424 states fell by over 0.1 eV. This record's values include no such further random structures.", "To scale any error here, 0.1 eV is 12% of this crystal's gap in HSE06. The tests and other runs of ours that the methods' notes cite mostly used earlier builds of the programs."], "on r²SCAN+rVV10": ["Aligned by the mean electrostatic potential, HSE06's valence-band top lies 0.17 eV below r²SCAN+rVV10's, and its conduction-band bottom 0.05 eV above r²SCAN+rVV10's, whose gap is 0.59 eV with the supercell's settings. Unless it is said below, a deep level stays put while those edges move, so its depth changes by that edge's shift.", "With r²SCAN+rVV10, VASP also relaxed the states that are stable or nearly so in a larger supercell, of 95 atoms whose images lie 14.3 Å apart, and corrected them likewise. That changed their energies by +0.02 eV at 0. In that cell they and the perfect crystal were last relaxed with four k-points in place of one, which by itself changed their energies by up to 0.04 eV. The results include those changes, while the structures are the first cell's. Any other charge takes the change of the nearest one that was repeated. Counting from the valence-band top, the first cell alone gave no level in the gap.", "The defect is neutral at every Fermi level, with no level in the gap. No positive state was found to be stable in the gap (though the crossing (+2/0) lies only 0.32 eV inside the valence band).", "At a charge of 0, it has 6 Se at 2.51 to 3.13 Å, where Bi had 6 Se at 2.85 to 3.08 Å.", "At a charge of +2 it or the atoms near it can rearrange, but the best such structure that was found misses being stable by 0.64 eV where it comes nearest: it has 6 Se at 2.53 to 3.10 Å, where Bi had 6 Se at 2.85 to 3.08 Å, and lies 0.3 Å off the site, and 2 Se atoms have moved 0.9 Å off their sites, and two Se have formed a bond of 2.37 Å.", "The chemical potentials rest on energies at 0 K in r²SCAN+rVV10, by our DFT code, of the elements, the host and any competing phases, each relaxed within its symmetry and searched for lower magnetic states in small cells. Those phases were picked from lists of known and predicted crystals by earlier calculations and learned potentials' estimates, so one may have been missed. Unmeasured cells that seem to be only the host with a little of the guest weren't counted.", "The formation energy depends only on the difference between the two chemical potentials, and other pairs may give the same."], "on HSE06": ["Our DFT code then relaxed the perfect cell and two of the defect's structures in HSE06, on the same lattice but without dispersion forces. The perfect cell's atoms moved by up to 0.03 Å, which gained 0.04 eV, and the defect's structures were given the same moves beforehand. The valence-band top and the gap of 0.84 eV are HSE06's by our DFT code for the crystal's own cell, whose atoms were relaxed likewise, but on a k-mesh and with its symmetry kept. That widened the gap by 0.03 eV.", "At each structure's end our DFT code searched for a lower electronic state, with the net spin free. The atoms were held in that search, so it can miss a state that is lower only once they have moved. For the states that count it found none more than 0.03 eV lower.", "With r²SCAN+rVV10, VASP also relaxed the states that are stable or nearly so in a larger supercell, of 95 atoms whose images lie 14.3 Å apart, and corrected them likewise. That changed their energies by +0.02 eV at 0. In that cell they and the perfect crystal were last relaxed with four k-points in place of one, which by itself changed their energies by up to 0.04 eV. HSE06 wasn't run in that cell, and its energies at those charges are given the same changes. Any other charge takes the change of the nearest one that was repeated.", "The defect is neutral at every Fermi level, with no level found in the gap. No positive state was found to be stable in the gap (though the crossing (+2/0) lies only 0.14 eV inside the valence band). No negative state was found to be stable in the gap.", "Counting from the valence-band top, the study from r²SCAN+rVV10's energies, in HSE06's gap of 0.81 eV on r²SCAN's structure, has no level in the gap.", "At a charge of 0, it has 6 Se at 2.47 to 3.17 Å, where Bi had 6 Se at 2.84 to 3.07 Å.", "At a charge of +2 it can rearrange, but the best such structure that was found misses being stable by 0.29 eV where it comes nearest: it has 6 Se at 2.49 to 3.13 Å, where Bi had 6 Se at 2.84 to 3.07 Å, and lies 0.3 Å off the site, and 2 Se atoms have moved 0.9 Å off their sites, and two Se have formed a bond of 2.34 Å.", "The defect's own relaxation in HSE06 gained 0.04 eV at +2 and 0.04 eV at 0."], "on DD-RSH-CAM": ["Our DFT code then relaxed the perfect cell and two of the defect's structures in DD-RSH-CAM, on the same lattice but without dispersion forces. The perfect cell's atoms moved by up to 0.01 Å, which gained 0.01 eV, and the defect's structures were given the same moves beforehand. The valence-band top and the gap of 0.75 eV are DD-RSH-CAM's by our DFT code for the crystal's own cell, whose atoms were relaxed likewise, but on a k-mesh and with its symmetry kept. That widened the gap by 0.02 eV. DD-RSH-CAM's share of exact exchange falls from 100% at short range to 6% at long range, which is the inverse of the crystal's electronic permittivity, and is half way between at 0.4 Å.", "At each structure's end our DFT code searched for a lower electronic state, with the net spin free. The atoms were held in that search, so it can miss a state that is lower only once they have moved. For the states that count it found none more than 0.03 eV lower.", "With r²SCAN+rVV10, VASP also relaxed the states that are stable or nearly so in a larger supercell, of 95 atoms whose images lie 14.3 Å apart, and corrected them likewise. That changed their energies by +0.02 eV at 0. In that cell they and the perfect crystal were last relaxed with four k-points in place of one, which by itself changed their energies by up to 0.04 eV. DD-RSH-CAM wasn't run in that cell, and its energies at those charges are given the same changes. Any other charge takes the change of the nearest one that was repeated.", "The defect is neutral at every Fermi level, with no level found in the gap. No positive state was found to be stable in the gap (though the crossing (+2/0) lies only 0.23 eV inside the valence band). No negative state was found to be stable in the gap.", "Counting from the valence-band top, the study from r²SCAN+rVV10's energies, in HSE06's gap of 0.8 eV, has no level in the gap.", "At a charge of 0, it has 6 Se at 2.49 to 3.14 Å, where Bi had 6 Se at 2.85 to 3.08 Å.", "At a charge of +2 it can rearrange, but the best such structure that was found misses being stable by 0.47 eV where it comes nearest: it has 6 Se at 2.50 to 3.12 Å, where Bi had 6 Se at 2.85 to 3.08 Å, and lies 0.3 Å off the site, and 2 Se atoms have moved 0.9 Å off their sites, and two Se have formed a bond of 2.34 Å.", "The defect's own relaxation in DD-RSH-CAM gained 0.03 eV at +2 and 0.02 eV at 0."]}, "run_times": ["HSE06 single point, with a search for lower states, in our DFT code (50 atoms): 181 s on 8 vCPUs (AMD EPYC).", "HSE06 relaxation, with a search for lower states, in our DFT code, 3 runs (50 atoms): 203 to 1,599 s each on 8 vCPUs (AMD EPYC, Intel Xeon).", "HSE06 band edges of the host in our DFT code (5 atoms): 5 s on 16 vCPUs (AMD EPYC).", "HSE06 relaxation of the host's own cell in our DFT code (5 atoms): 45 s on 8 vCPUs (Intel Xeon).", "HSE06 band edges of the host in our DFT code (5 atoms): 14 s on 8 vCPUs (AMD EPYC).", "DD-RSH-CAM single point, with a search for lower states, in our DFT code (50 atoms): 342 s on 8 vCPUs (AMD EPYC).", "DD-RSH-CAM relaxation, with a search for lower states, in our DFT code, 3 runs (50 atoms): 187 to 1,863 s each on 8 vCPUs (AMD EPYC, Intel Xeon).", "DD-RSH-CAM band edges of the host in our DFT code, 2 runs (5 atoms): 8 to 17 s each on 16 vCPUs (AMD EPYC, Intel Xeon).", "DD-RSH-CAM relaxation of the host's own cell in our DFT code (5 atoms): 32 s on 8 vCPUs (AMD EPYC).", "HSE06 single point of a reference in our DFT code, 2 runs (2 atoms): 16 to 28 s each on 8 vCPUs (AMD EPYC).", "r²SCAN+rVV10 single point, with a search for lower states, in our DFT code, 2 runs (50 atoms): 132 to 154 s each on 8 vCPUs (Intel Xeon).", "r²SCAN+rVV10 single point of a reference in our DFT code, 2 runs (2 atoms): 7 to 14 s each on 8 vCPUs (Intel Xeon)."]}